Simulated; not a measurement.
{"material": "amorphous Si₀.₈Al₀.₂O₁.₉ on InGaAs₂", "family": "amorphous insulators on silicon, germanium and other cubic channels", "design": {"channel": "InGaAs2", "host": "Si", "guest": "Al", "share": 0.2, "nitrogen": 0}, "what": "one cell of amorphous Si₀.₈Al₀.₂O₁.₉", "formula": "Al8O76Si32", "method": "Quenched from the melt with the learned potential PET-MAD, which also gave the vibrations, and relaxed with its cell in r²SCAN (our DFT code). The gap with vibrations is from one snapshot, so its difference from the gap at rest is noisy. A gap is at Γ. It passes over one filled level for every 20 anions, and up to as many empty ones that are spread over fewer than ten atoms. The optical permittivity is from r²SCAN in VASP.", "check_against_measurements": {"summary": "This method failed its check, against internal photoemission from one group on 12 channels and photoemission from seven groups on silicon. Between channels, a change in the insulator's conduction edge over the channel's valence edge was 0.68 eV off (root mean square), where 0.5 was allowed and predicting no change gives 0.70. A change of insulator was 0.69 eV off for electrons, against 0.64, and 0.87 for holes, against 0.92. Without silica, both were about twice as far off as predicting no change. Against internal photoemission, the conduction edges of insulators other than silica lay 0.5 eV too low on silicon, on average, and 0.5 eV too high on germanium. Barriers for holes were 0.7 eV too high on average, and Al₂O₃'s and HfO₂'s on silicon 0.9 to 2.3 eV too high. Nine of the alloy channels weren't compared, SiGe among them. The channel's gap, which the barrier for electrons subtracts, is unchecked, as are the density, the permittivity and the bonds.", "properties": {}}, "caveats": ["By our own rule, a cell is partly crystallised if its cations' strongest Bragg peak is over half a perfect crystal's. Glassy ones have 0.15 to 0.4 of it, and some lie between.", "The hybrid's gaps of these glasses can miss those of real films by about 2 eV either way. Silica's is 9.9 eV against a measured 8.9 (Afanas'ev and Stesmans, 2000)."], "quench_ps": 13.8, "partly_crystallised": false, "density_g_cm3": 2.086, "optical_permittivity_zz": 2.077, "gap_ev": {"r2scan": 5.03, "hse06": 6.123, "dielectric_dependent_pbe0": 9.3, "dielectric_dependent_pbe0_with_vibrations": 8.807}, "cations": {"Al": {"anions_around": 4.125, "median_bond_angstrom": 1.761}, "Si": {"anions_around": 4.031, "median_bond_angstrom": 1.617}}, "largest_force_left_ev_angstrom": 0.042, "structure_from_learned_potential": {"lattice_angstrom": [[12.317, 0.0, 0.0], [0.0, 12.317, 0.0], [0.0, 0.0, 12.317]], "sites_fractional": [["O", 0.2243, 0.6996, 0.5928], ["Al", 0.4174, 0.7641, 0.8342], ["O", 0.639, 0.5693, 0.6662], ["O", 0.6449, 0.0888, 0.5213], ["Si", 0.1571, 0.33, 0.8849], ["O", 0.7997, 0.9877, 0.9415], ["Si", 0.945, 0.731, 0.9961], ["O", 0.9992, 0.8982, 0.5361], ["Si", 0.5057, 0.5912, 0.9723], ["O", 0.3218, 0.2834, 0.6277], ["O", 0.0912, 0.8155, 0.7077], ["Si", 0.723, 0.6668, 0.9123], ["O", 0.3291, 0.2255, 0.1737], ["Si", 0.4731, 0.7373, 0.3448], ["O", 0.9286, 0.4068, 0.8005], ["O", 0.5798, 0.7852, 0.4023], ["Si", 0.1566, 0.4539, 0.4455], ["Si", 0.4345, 0.3442, 0.5936], ["O", 0.741, 0.2332, 0.6496], ["Si", 0.1724, 0.8265, 0.2655], ["O", 0.9064, 0.3197, 0.5357], ["O", 0.5826, 0.051, 0.9646], ["O", 0.3777, 0.7135, 0.4352], ["O", 0.1368, 0.4596, 0.8901], ["O", 0.4804, 0.5305, 0.0867], ["Si", 0.756, 0.0429, 0.465], ["O", 0.2063, 0.576, 0.4199], ["O", 0.0602, 0.1724, 0.3366], ["Si", 0.2542, 0.6889, 0.4673], ["O", 0.6871, 0.2798, 0.4569], ["O", 0.6391, 0.7875, 0.6056], ["Si", 0.9072, 0.4256, 0.4587], ["O", 0.4944, 0.684, 0.737], ["O", 0.1362, 0.2205, 0.5469], ["O", 0.5291, 0.5044, 0.8776], ["O", 0.301, 0.5824, 0.193], ["O", 0.2064, 0.3557, 0.3784], ["Si", 0.681, 0.8004, 0.4828], ["Si", 0.3871, 0.9291, 0.1931], ["O", 0.9533, 0.4427, 0.0392], ["O", 0.442, 0.3844, 0.4683], ["Si", 0.6226, 0.6952, 0.6957], ["Si", 0.0273, 0.4273, 0.1431], ["O", 0.4073, 0.6714, 0.9411], ["Al", 0.2268, 0.2791, 0.1001], ["Al", 0.1727, 0.2161, 0.4079], ["Si", 0.7864, 0.1322, 0.2246], ["O", 0.9933, 0.62, 0.9224], ["O", 0.0525, 0.5486, 0.2052], ["O", 0.8962, 0.8891, 0.74], ["O", 0.1359, 0.3102, 0.7453], ["Al", 0.0362, 0.8324, 0.4221], ["O", 0.619, 0.6612, 0.9898], ["O", 0.968, 0.7007, 0.391], ["Si", 0.9909, 0.2948, 0.7855], ["Al", 0.0039, 0.6862, 0.2424], ["O", 0.7493, 0.912, 0.4741], ["O", 0.1734, 0.6208, 0.0236], ["O", 0.9363, 0.7092, 0.1231], ["O", 0.8571, 0.1031, 0.5295], ["Al", 0.9053, 0.4893, 0.9147], ["Si", 0.1273, 0.5884, 0.9059], ["O", 0.1084, 0.2079, 0.1242], ["Si", 0.1947, 0.3094, 0.6189], ["Si", 0.2002, 0.7442, 0.7168], ["O", 0.4105, 0.4263, 0.2614], ["O", 0.9245, 0.7206, 0.6045], ["O", 0.6978, 0.7274, 0.7983], ["O", 0.164, 0.4259, 0.1207], ["O", 0.2544, 0.9065, 0.2098], ["O", 0.4927, 0.6253, 0.2804], ["O", 0.4351, 0.8275, 0.2596], ["O", 0.5302, 0.2543, 0.6106], ["Si", 0.4838, 0.3595, 0.346], ["Si", 0.8625, 0.2138, 0.6016], ["O", 0.2852, 0.1413, 0.3719], ["O", 0.1479, 0.7087, 0.2103], ["O", 0.7706, 0.066, 0.3374], ["O", 0.3013, 0.8041, 0.7659], ["O", 0.9119, 0.1396, 0.1891], ["Si", 0.5233, 0.9309, 0.9844], ["O", 0.8204, 0.4132, 0.3609], ["Si", 0.9746, 0.8365, 0.651], ["Al", 0.8765, 0.89, 0.8797], ["O", 0.171, 0.6429, 0.7983], ["Si", 0.0197, 0.2079, 0.2195], ["O", 0.9838, 0.3386, 0.2247], ["Si", 0.8809, 0.6619, 0.4962], ["O", 0.4187, 0.9258, 0.067], ["O", 0.0467, 0.8647, 0.2834], ["O", 0.1726, 0.433, 0.5761], ["O", 0.8206, 0.754, 0.9497], ["Si", 0.1813, 0.5742, 0.1469], ["O", 0.4917, 0.8748, 0.8734], ["O", 0.7379, 0.2532, 0.2455], ["Si", 0.3732, 0.1612, 0.2784], ["O", 0.9954, 0.8403, 0.949], ["O", 0.9424, 0.2048, 0.7075], ["O", 0.7829, 0.5519, 0.9078], ["O", 0.4392, 0.4467, 0.6706], ["Si", 0.6963, 0.0038, 0.0199], ["O", 0.0427, 0.2629, 0.9027], ["O", 0.7665, 0.7049, 0.4527], ["Al", 0.522, 0.5295, 0.7409], ["O", 0.4774, 0.2307, 0.3244], ["O", 0.0273, 0.4573, 0.4178], ["Si", 0.6433, 0.2147, 0.5621], ["O", 0.2521, 0.29, 0.9586], ["O", 0.4212, 0.0422, 0.245], ["O", 0.1853, 0.7935, 0.4026], ["Si", 0.4261, 0.5413, 0.2036], ["O", 0.6056, 0.406, 0.3196], ["O", 0.8735, 0.5359, 0.5224], ["Si", 0.7141, 0.3373, 0.3425], ["O", 0.7246, 0.0721, 0.1279], ["O", 0.6352, 0.8867, 0.0481]]}, "structure_after_r2scan": {"lattice_angstrom": [[12.504, -0.336, 0.391], [-0.336, 12.228, -0.084], [0.391, -0.084, 12.156]], "sites_fractional": [["O", 0.236, 0.7034, 0.5922], ["Al", 0.4222, 0.7501, 0.8389], ["O", 0.6404, 0.5587, 0.6612], ["O", 0.633, 0.0775, 0.5265], ["Si", 0.1383, 0.3253, 0.8777], ["O", 0.8204, 0.997, 0.9463], ["Si", 0.9441, 0.7305, 0.0008], ["O", 0.0225, 0.9072, 0.5407], ["Si", 0.5082, 0.5825, 0.9762], ["O", 0.3056, 0.2739, 0.6298], ["O", 0.1068, 0.82, 0.7094], ["Si", 0.7264, 0.6633, 0.9156], ["O", 0.3243, 0.2545, 0.1546], ["Si", 0.4821, 0.7621, 0.3373], ["O", 0.9166, 0.399, 0.8079], ["O", 0.5928, 0.7697, 0.3985], ["Si", 0.1549, 0.4544, 0.4425], ["Si", 0.4259, 0.3287, 0.6039], ["O", 0.7219, 0.2279, 0.6548], ["Si", 0.1855, 0.8224, 0.2633], ["O", 0.8965, 0.3226, 0.5479], ["O", 0.6023, 0.043, 0.9519], ["O", 0.3826, 0.7248, 0.4255], ["O", 0.1199, 0.4551, 0.8863], ["O", 0.4777, 0.5169, 0.0902], ["Si", 0.7448, 0.0406, 0.4639], ["O", 0.2105, 0.5777, 0.4179], ["O", 0.0521, 0.1647, 0.3311], ["Si", 0.2605, 0.6925, 0.4633], ["O", 0.6724, 0.2746, 0.4614], ["O", 0.6398, 0.7797, 0.6082], ["Si", 0.9049, 0.4284, 0.4701], ["O", 0.4995, 0.668, 0.7422], ["O", 0.1276, 0.2164, 0.5364], ["O", 0.5366, 0.4955, 0.8808], ["O", 0.2938, 0.5698, 0.1867], ["O", 0.1971, 0.3586, 0.3649], ["Si", 0.6861, 0.7923, 0.4827], ["Si", 0.4062, 0.9438, 0.1935], ["O", 0.9411, 0.4378, 0.0477], ["O", 0.4457, 0.3748, 0.4803], ["Si", 0.6278, 0.6843, 0.6979], ["Si", 0.018, 0.4253, 0.1446], ["O", 0.4117, 0.6584, 0.9488], ["Al", 0.2176, 0.2857, 0.0851], ["Al", 0.1639, 0.217, 0.394], ["Si", 0.7789, 0.1365, 0.2238], ["O", 0.9902, 0.6173, 0.9291], ["O", 0.0476, 0.5484, 0.2047], ["O", 0.9168, 0.8957, 0.7483], ["O", 0.1157, 0.3046, 0.7388], ["Al", 0.0489, 0.8347, 0.4247], ["O", 0.6185, 0.6598, 0.9943], ["O", 0.9748, 0.7029, 0.3938], ["Si", 0.9732, 0.2868, 0.7884], ["Al", 0.0079, 0.6888, 0.2423], ["O", 0.7498, 0.9097, 0.4711], ["O", 0.1741, 0.619, 0.016], ["O", 0.9355, 0.7098, 0.1302], ["O", 0.8426, 0.1061, 0.5258], ["Al", 0.8972, 0.4838, 0.9241], ["Si", 0.12, 0.5849, 0.9036], ["O", 0.1038, 0.2043, 0.1173], ["Si", 0.1847, 0.3037, 0.6126], ["Si", 0.2077, 0.7444, 0.7189], ["O", 0.4215, 0.4702, 0.2997], ["O", 0.9354, 0.7283, 0.6081], ["O", 0.7056, 0.7147, 0.7969], ["O", 0.1525, 0.4257, 0.1105], ["O", 0.2794, 0.8971, 0.2116], ["O", 0.4782, 0.672, 0.24], ["O", 0.4657, 0.8807, 0.2868], ["O", 0.5125, 0.2355, 0.6179], ["Si", 0.4875, 0.3776, 0.3524], ["Si", 0.8447, 0.2123, 0.6073], ["O", 0.2784, 0.153, 0.3496], ["O", 0.1537, 0.7064, 0.2038], ["O", 0.7532, 0.0667, 0.335], ["O", 0.31, 0.7923, 0.7765], ["O", 0.9045, 0.1355, 0.1868], ["Si", 0.5426, 0.9203, 0.9773], ["O", 0.8212, 0.4144, 0.3742], ["Si", 0.9943, 0.8428, 0.6562], ["Al", 0.8936, 0.8945, 0.8892], ["O", 0.1629, 0.6381, 0.791], ["Si", 0.0136, 0.2027, 0.2167], ["O", 0.9806, 0.3328, 0.2298], ["Si", 0.8864, 0.6655, 0.5039], ["O", 0.4417, 0.9125, 0.0691], ["O", 0.0641, 0.8641, 0.2831], ["O", 0.1751, 0.4289, 0.5715], ["O", 0.8255, 0.7535, 0.9519], ["Si", 0.1786, 0.5713, 0.1402], ["O", 0.5077, 0.8597, 0.8689], ["O", 0.7399, 0.2591, 0.2494], ["Si", 0.367, 0.186, 0.2534], ["O", 0.0023, 0.8412, 0.9555], ["O", 0.9184, 0.1967, 0.712], ["O", 0.7818, 0.5491, 0.9185], ["O", 0.435, 0.4274, 0.6884], ["Si", 0.708, 0.0071, 0.0155], ["O", 0.0234, 0.255, 0.9033], ["O", 0.7764, 0.7033, 0.4599], ["Al", 0.5244, 0.5155, 0.7437], ["O", 0.4688, 0.2579, 0.2995], ["O", 0.0269, 0.4594, 0.4268], ["Si", 0.6283, 0.2045, 0.5682], ["O", 0.2361, 0.2904, 0.9397], ["O", 0.4177, 0.0723, 0.209], ["O", 0.192, 0.7904, 0.4005], ["Si", 0.4201, 0.5564, 0.2032], ["O", 0.6142, 0.4157, 0.3295], ["O", 0.8743, 0.5398, 0.5357], ["Si", 0.7126, 0.3407, 0.3514], ["O", 0.7161, 0.0816, 0.125], ["O", 0.65, 0.8838, 0.0398]]}, "run_times": ["r²SCAN and HSE06 on the channel's crystal in our DFT code (8 atoms): 279 s on 16 vCPUs (AMD EPYC).", "melt, quench and vibrations of the glass with PET-MAD, 6 runs (116 atoms): 2,184 to 2,346 s each on 4 vCPUs (AMD EPYC).", "r²SCAN relaxation of the glass in our DFT code, 6 runs (116 atoms): 107 to 225 s each on 16 vCPUs (AMD EPYC, Intel Xeon).", "levels of the glass in our DFT code, once with HSE06 and twice with dielectric-dependent PBE0, 6 runs (116 atoms): 189 to 423 s each on 16 vCPUs (AMD EPYC).", "melt and quench of the insulator on the channel with PET-MAD, 10 runs (274 atoms): 495 to 1,045 s each on 16 vCPUs (AMD EPYC, Intel Xeon).", "r²SCAN relaxation of the stack in our DFT code, 10 runs (274 atoms): 295 to 503 s each on 16 vCPUs (AMD EPYC, Intel Xeon)."]}